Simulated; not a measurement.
{"material": "amorphous In₅₂Ga₂₃Sn₁₉Zn₆ oxide", "family": "amorphous oxide semiconductors", "design": {"base": "In", "second": "Sn", "second_percent": 19, "third": "Zn", "third_percent": 6, "fourth": "Ga", "fourth_percent": 23}, "nominal_atomic_percent": {"Ga": 8.97, "In": 20.27, "O": 61.01, "Sn": 7.41, "Zn": 2.34}, "method": "The learned potential PET-MAD-S 1.6 cooled 6 melts of about 101 atoms (starting temperature 2900 to 4200 K) at 63 to 91 K/ps, with its pressure corrected to DFT's, to 45% of their starting temperature, and then to 300 K in a few ps. r²SCAN+rVV10 then relaxed each glass's atoms and volume at 0 K. Springs kept the hot anions from pairing. So fast a quench leaves more disorder than a real glass has, and the composition may really crystallise or unmix. VASP then calculated the cells in r²SCAN+rVV10 at one k-point, without spin. A cell counts as relaxed if no force is over 0.15 eV/Å. A learned potential proposes how the ions follow a strain or a field, and directions in which it slides are pinned. That can leave one cell's modulus a fifth too high. The moduli are Voigt's averages, an upper bound. Neighbours are counted within 1.32 times the cation's usual distance to its three nearest anions, and their means are over the cations. The mean bond length averages each kind of bond's median. The formation energy is from the elements' crystals and molecules, whose runs had their own cutoff and k-meshes, with no correction. The electrons' responses are plain r²SCAN's. ε∞ is from our DFT code, by perturbation theory on a 3×3×3 mesh, with the cells as VASP had relaxed them. The ions' part of κ is VASP's, with Born charges from a finite field at one k-point. The spectrum is VASP's, of independent electrons on a 3×3×3 mesh, with the empty bands raised by HSE06's shift. Tauc's line is fitted where α is 30,000 to 200,000 per cm, and no gap is given where it ends well below the cells' lowest transitions. The index is at 633 nm, from our DFT code's ε∞, with that spectrum's dispersion.", "check_against_measurements": {"summary": "Against measurements on dense films and bulk glasses of oxides and oxynitrides, this method's mean error, and its root-mean-square error in a change, were: density 1% low and 5% (45 cases); Young's modulus 18% low and 21% (29 cases); index 1% high and 3% (34 cases); dielectric constant κ 3% low and 37% (76 cases); Tauc gap 13% low and 23% (31 cases, and 1 with no value). Over amorphous materials of all sorts, they were 1% high and 2% for 50 bond lengths, and 1% high and 13% for 53 coordination numbers. No formation energy or thermal conductivity was compared. Those cases had ε∞ from VASP's finite field at one k-point, so the index and κ with our DFT code's ε∞ haven't been compared with measurements.", "properties": {"density": {"bar": "met", "least_change_taken_as_resolved": "12%"}, "Young's modulus": {"bar": "missed, with an error in a change of 21% (23% among films), against a bar of 11% and 64% for predicting no change", "least_change_taken_as_resolved": "26%"}, "refractive index": {"bar": "missed, with an error in a change of 4.1% among films, against a bar of 3.5% and 19% for predicting no change", "least_change_taken_as_resolved": "7%"}, "dielectric constant κ": {"bar": "missed, with an error in a change of 37% (45% among films), against a bar of 15% and 90% for predicting no change", "least_change_taken_as_resolved": "57%"}, "mean bond length": {"bar": "missed, with an error in a change of 2.7% among films, against a bar of 2% and 22% for predicting no change", "least_change_taken_as_resolved": "4%"}, "mean coordination number": {"bar": "missed, with an error in a change of 13% (15% among films), against a bar of 10% and 69% for predicting no change", "least_change_taken_as_resolved": "17%"}}}, "density_g_per_cm3": {"mean": 6.45, "standard_error": 0.035, "cells": 6}, "youngs_modulus_gpa": {"mean": 108.287, "standard_error": 2.959, "cells": 5}, "refractive_index": {"mean": 2.119, "standard_error": 0.007, "cells": 4}, "static_dielectric_constant": {"mean": 15.187, "standard_error": 0.557, "cells": 4}, "mean_coordination": {"mean": 5.384, "standard_error": 0.051, "cells": 6}, "mean_bond_length_angstrom": {"mean": 2.078, "standard_error": 0.004, "cells": 6}, "formation_energy_ev_per_atom": {"mean": -1.82, "standard_error": 0.004, "cells": 6}, "reuss_lower_bound_on_youngs_modulus_gpa": 95.076, "neighbours": {"Ga": {"O": {"number": 4.582, "median_distance_angstrom": 1.894}}, "In": {"O": {"number": 5.675, "median_distance_angstrom": 2.155}}, "O": {"Ga": {"number": 0.679, "median_distance_angstrom": 1.894}, "In": {"number": 1.881, "median_distance_angstrom": 2.155}, "Sn": {"number": 0.709, "median_distance_angstrom": 2.066}, "Zn": {"number": 0.17, "median_distance_angstrom": 2.005}}, "Sn": {"O": {"number": 5.844, "median_distance_angstrom": 2.066}}, "Zn": {"O": {"number": 4.5, "median_distance_angstrom": 2.005}}}, "notes_on_the_results": {"remarks": ["Cell 5 gave no elastic constants. They came out unstable, which this method's noise can cause.", "HSE06's highest filled and lowest empty levels at Γ, which may be a defect's, lie 2.33, 2.36, 2.27, 2.33 eV apart in the cells. It puts the six levels on each side of the gap 1.13 eV further apart, on average, than r²SCAN does.", "No Tauc gap is given, since the fitted line ends below the cells' lowest transitions.", "The cells' own indices are 2.109, 2.129, 2.135, 2.105, and those cells' mean density is 6.442 g/cm³."]}, "run_times": ["r²SCAN response to a field in our DFT code, 4 runs (100 to 103 atoms): 28 to 44 s each on one H100."]}